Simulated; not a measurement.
{"material": "amorphous Hf₈₃Ta₁₇ oxide", "nominal_atomic_percent": {"Hf": 26.9, "O": 67.59, "Ta": 5.51}, "how_its_cells_were_made": "The learned potential PET-MAD-S 1.6 cooled 6 melts of about 101 atoms (starting temperature 4100 to 4500 K) at 91 to 99 K/ps, with its pressure corrected to DFT's, to 45% of their starting temperature, and then to 300 K in a few ps. VASP, in r²SCAN+rVV10 without spin, then relaxed each glass's atoms and volume at 0 K. Springs kept the hot anions from pairing. So fast a quench leaves more disorder than a real glass has, and the composition may really crystallise or unmix.", "cell": "Number 3 of 6. One cell's values scatter about the glass's.", "atoms_in_the_cell": {"Hf": 28, "O": 66, "Ta": 4}, "structure": {"method": "A learned potential's quench, last relaxed in r²SCAN+rVV10 by our DFT code.", "cubic_cell_side_angstrom": 10.781, "positions_angstrom": {"Hf": [[8.07, 10.24, 8.8], [4.4, 8.18, 5.58], [6.29, 0.8, 1.28], [5.64, 1.54, 8.65], [2.54, 3.73, 8.52], [0.55, 9.1, 6.81], [8.43, 4.36, 8.76], [2.05, 5.74, 5.92], [3.3, 0.36, 3.13], [3.33, 9.15, 8.68], [0.42, 10.17, 9.73], [4.95, 2.71, 4.75], [8.88, 9.45, 1.15], [3.17, 0.95, 10.6], [8.74, 2.17, 2.81], [0.77, 2.51, 1.17], [10.66, 10.68, 4.17], [2.92, 0.84, 6.63], [8.38, 1.66, 6.01], [1.55, 8.18, 1.73], [0.1, 3.26, 6.2], [7.57, 7.05, 7.22], [5.94, 3.83, 0.33], [0.37, 6.24, 9.18], [7.78, 4.83, 4.82], [9.86, 7.47, 4.29], [10.2, 5.46, 1.6], [2.74, 5.19, 0.56]], "O": [[3.19, 6.86, 4.71], [3.14, 7.46, 7.23], [10.49, 1.34, 5.73], [8.58, 0.69, 4.3], [6.75, 9.5, 1.77], [4.04, 9.81, 6.72], [4.4, 9.5, 3.87], [10.7, 1.39, 2.72], [1.8, 10.45, 8.0], [0.86, 8.19, 8.71], [9.7, 3.44, 1.58], [6.82, 0.51, 10.08], [1.54, 10.28, 5.48], [0.55, 7.21, 5.84], [0.97, 6.54, 0.37], [3.57, 4.31, 4.54], [5.37, 7.27, 3.64], [9.62, 9.13, 3.03], [3.6, 4.85, 7.19], [7.72, 4.91, 6.88], [4.99, 2.04, 0.06], [1.22, 4.38, 1.73], [8.17, 6.88, 5.3], [6.49, 6.33, 8.93], [2.85, 6.25, 2.31], [2.28, 3.36, 10.53], [0.85, 4.87, 7.61], [1.03, 1.23, 10.35], [1.78, 2.53, 7.04], [8.29, 0.57, 1.73], [9.37, 10.69, 10.37], [0.08, 9.03, 0.63], [5.53, 6.89, 6.69], [5.19, 1.46, 3.22], [3.52, 1.96, 8.73], [1.62, 9.86, 2.91], [7.61, 4.98, 0.02], [8.9, 7.1, 1.01], [6.75, 3.21, 9.17], [7.01, 2.74, 1.71], [3.54, 8.26, 1.32], [5.94, 7.08, 1.1], [4.53, 4.74, 9.76], [9.1, 6.47, 8.53], [2.39, 9.81, 10.42], [4.8, 1.8, 6.61], [4.45, 10.57, 1.42], [0.39, 6.95, 2.85], [4.51, 4.57, 1.64], [2.53, 1.58, 1.72], [6.0, 4.66, 3.91], [9.2, 3.32, 4.73], [7.28, 0.88, 7.53], [4.52, 10.62, 9.23], [0.89, 4.55, 4.96], [7.35, 8.93, 7.5], [9.06, 5.62, 3.34], [7.76, 8.68, 10.18], [4.34, 7.66, 9.55], [9.96, 10.1, 7.99], [10.13, 4.7, 10.05], [3.09, 1.54, 4.72], [9.88, 9.23, 5.45], [9.33, 2.98, 7.56], [6.9, 2.79, 5.29], [2.44, 5.76, 9.32]], "Ta": [[7.33, 6.91, 10.71], [4.3, 5.6, 3.37], [4.5, 6.22, 8.4], [5.1, 8.64, 2.2]]}}, "density": {"method": "The volume that VASP's r²SCAN+rVV10 gave after the learned potential's quench.", "known_error": "It was 4% from the measured density (root mean square) in 45 oxide glasses and dense films.", "g_per_cm3": 8.98}, "thermal_conductivity": {"method": "Calculated by the harmonic theory of Allen and Feldman, in r²SCAN+rVV10 without spin, by our plane-wave PAW DFT code. That relaxed the cell's atoms again at its volume, to 0.003 eV/Å, and found its force constants by perturbation theory, at 500 eV and Γ. They were interpolated to 4×4×4 wavevectors, with the long-ranged forces of the Born charges. A mode's diffusivity sums its couplings to the others by the heat flux, and we gave that sum's delta function a Gaussian's standard deviation of 1.2 meV, which is four spacings of the lower half of the modes. The modes have Bose–Einstein statistics, and the structure is frozen at every temperature. Anharmonicity, the long free paths of sound waves, any electrons' heat and a film's interfaces are left out.", "known_error": "It usually reads low, and it failed its check on films. For about 55 bulk oxide glasses at room temperature, it gave a median 0.8 of the measured value, and 0.65 to 1.1 for eight in ten. About a quarter of those were measured as diffusivities, which we multiplied by our own heat capacities. For 19 oxide and nitride films the median was 0.8 too, but that range was 0.5 to 1.6, and it predicted the changes between one laboratory's films no better than assuming none. In–Zn and In–Ga–Zn oxides read 0.45 to 0.75, and no oxide of Hf or Zr could be checked. Other temperatures are nearly unchecked, and the cold values can be much lower still, as Si₃N₄'s was at 100 K.", "at_300_k_w_per_m_k": 0.827, "along_x_y_and_z_at_300_k_w_per_m_k": [0.81, 0.838, 0.834], "by_temperature_w_per_m_k": {"100 K": 0.398, "150 K": 0.552, "200 K": 0.673, "250 K": 0.763, "300 K": 0.827, "400 K": 0.909, "500 K": 0.954, "600 K": 0.982}}, "dielectric_response": {"method": "Perturbation theory in r²SCAN+rVV10 by our DFT code, on a shifted 2×2×2 mesh, with the ions' part from the harmonic modes at Γ. One soft mode can dominate that part in a cell.", "known_error": "These weren't themselves checked against measurements. In 356 oxide cells both constants were a median 2% above those of a method in VASP, whose static constant erred by about 25% against measured oxides. That one was 1.6 to 1.8 times too high for five of nine films with much La or Zr, and only 0.4 to 0.6 of the four highest measured constants, those of Nb₂O₅, SrTa₂O₆, LaLuO₃ and a bismuth borate.", "electronic_dielectric_constant": 4.29, "static_dielectric_constant": 17.4, "mean_born_charges_e": {"Hf": 4.97, "O": -2.45, "Ta": 5.65}}, "run_times": ["r²SCAN+rVV10 relaxation, perturbation theory with a field and Allen–Feldman sums in our DFT code (98 atoms): 773 s on 16 vCPUs (AMD EPYC)."]}